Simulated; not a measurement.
{"material": "Al0.67Sc0.33N with B on 16.7% of the cation sites, as a (0001) film at -1% biaxial strain", "series": ["Wurtzites with 8 B on cation sites, in a cell of 48 formula units, as a film at -1% strain: the host changes", "Al0.67Sc0.33N with n B on cation sites, in a cell of 48 formula units, as a film at -1% strain: the number n changes", "Al0.67Sc0.33N with 8 B on cation sites, in a cell of 48 formula units, as a film: the strain changes", "Al0.67Sc0.33N with 8 X on cation sites, in a cell of 48 formula units, as a film at -1% strain: the element X changes"], "method": "Plane-wave PAW DFT in our DFT code, with static nuclei, in a neutral periodic cell of 48 formula units, Al24Sc16B8N48. Structures were searched with the learned potential PET-MAD, which also proposed the steps, and relaxed on r²SCAN+rVV10's forces at the k-point (¼, ¼, ¼). Values in r²SCAN, PBEsol and LDA are each relaxed again in that functional, on its own lattice, and HSE06's are single points on the r²SCAN+rVV10 structures. Energies, gaps and charges are taken on four k-points that include Γ, after a search for lower electronic states, which also tries spin in the main method, and in the others if the gap is narrow. A gap is between the last filled and the first empty level there, a defect's included. The smooth cutoff is centred at 570 eV, or 510 eV in HSE06. The film is a bulk cell with no surfaces, whose plane is held at this strain from the same composition's stress-free wurtzite phase (positive is tensile). Its height is free. The cations are in one fixed quasi-random arrangement. Coordinations are Hoppe's effective ones, with their weighted bond lengths. The dopants' and vacancies' sites aren't searched again in the reversed state, so it can differ in energy. Uniform reversal is a climbing elastic band on which the columns of atoms along c are held in step. The atoms are otherwise free. A barrier is its top over the starting state. That top wasn't tested for a second unstable direction, so a lower way may lie beside it. The polarisation is half the charge that a reversal moves along c, by Berry phases. Those phases, and the images' and the reversed state's energies, are at (¼, ¼, ¼). The steepest slope is the field along c at which the band's own path would run downhill throughout. Nothing is relaxed in a field, so it only estimates the intrinsic coercive field. Real films switch by nuclei and moving walls, at lower fields. The free path holds no atoms, and its barrier depends on the cell's size. It was searched with PET-MAD, on which its way between the saddles rests. The other methods have only the saddle that is highest in the main one.", "known_errors": ["The checks against measurements give mean differences, for r²SCAN+rVV10 unless another method is named. Our marks were set beforehand. A value's is in brackets, and changes between compositions or stresses have to be within 50% of their size, with 80% going the right way.", "The polarisation, against the remanent one of AlScN, AlBN, AlYN, AlGdN, GaScN and ZnMgO films: 7% off on 15 values (mark 10%); the changes are 37% off; 6 of 6 go the right way. This met our marks.", "The steepest slope of a uniform reversal's energy against its polarisation, in stress-free cells, against alloy films' coercive fields: 4.0 times as large on 9 values (mark 50%). This missed our marks. In clamped AlScN it's 6 times. Films switch by nuclei and moving walls.", "That slope's relative changes, against those of coercive fields: the changes are 39% off; 12 of 14 go the right way. This met our marks.", "Barriers have no measured values. Other dopants weren't checked, nor the effects of vacancies.", "VASP's r²SCAN+rVV10 differs by 1% on 6 barriers (of 228 meV per formula unit on average).", "In undoped crystals, on 24 barriers (of 409 meV per formula unit on average), the differences from the RPA are 3% for r²SCAN+rVV10, 4% for r²SCAN, 8% for PBEsol, 4% for LDA and 2% for HSE06.", "The free path is searched twice, the second time harder, and the lower sound one is kept. ", "Our DFT code warns that the Berry phases' mesh is coarse, but 2×2×4 k-points changed 7 polarisations by 0.2% at most.", "Another quasi-random arrangement of the dopants changed 12 uniform barriers by 4% on average, and 19 meV per formula unit at most."], "starting_state": {"r²SCAN+rVV10": {"a_A": 3.186, "c_A": 4.901, "c_over_a": 1.538, "mean_u": 0.4037, "least_and_most_buckling_of_a_column_A": [-0.11, 0.78], "volume_per_cation_site_A3": 21.54, "by_element": {"Al": {"coordination": 4.0, "bond_A": 1.891, "bader_charge_e": 2.49}, "Sc": {"coordination": 4.1, "bond_A": 2.084, "bader_charge_e": 1.88}, "B": {"coordination": 3.2, "bond_A": 1.536, "bader_charge_e": 2.24}, "N": {"coordination": 2.8, "bond_A": 1.777, "bader_charge_e": -2.25}}, "mean_stress_in_the_plane_GPa": -3.1}, "gap_eV": {"r²SCAN+rVV10": 2.52, "HSE06": 3.38}}, "uniform_reversal": {"by the layered hexagonal structure": {"motion": "Each buckled layer flattens, and buckles the other way.", "barrier_meV_per_formula_unit": {"r²SCAN+rVV10": 262.6, "r²SCAN": 267.2, "PBEsol": 233.6, "LDA": 233.9, "HSE06": 265.3}, "polarisation_uC_per_cm2": {"r²SCAN+rVV10": 108.2, "r²SCAN": 108.8, "PBEsol": 105.7, "LDA": 106.3}, "steepest_slope_as_a_field_there_and_back_MV_per_cm": {"r²SCAN+rVV10": [37.8, 23.7], "r²SCAN": [37.2, 25.0], "PBEsol": [34.4, 21.2], "LDA": [34.0, 21.4]}, "reversed_state's_energy_meV_per_formula_unit": {"r²SCAN+rVV10": 29.1, "r²SCAN": 26.1, "PBEsol": 30.3, "LDA": 33.3}, "r²SCAN+rVV10": {"anions'_mean_travel_against_the_cations_A": 0.979, "effective_charge_of_an_anion_over_that_travel_e": -2.97, "images": {"charge_switched_uC_per_cm2": [0.0, 3.0, 7.3, 19.1, 46.6, 77.3, 107.1, 142.9, 174.3, 196.9, 207.8, 213.7, 216.5], "energy_meV_per_formula_unit": [0.0, 7.4, 41.6, 77.0, 165.3, 238.7, 262.3, 229.1, 149.9, 80.1, 45.5, 29.6, 29.1], "largest_force_left_eV_per_A": 0.07}}, "top": {"r²SCAN+rVV10": {"a_A": 3.186, "c_A": 4.664, "c_over_a": 1.464, "mean_u": 0.5027, "least_and_most_buckling_of_a_column_A": [-0.44, 0.34], "volume_per_cation_site_A3": 20.5, "by_element": {"Al": {"coordination": 3.5, "bond_A": 1.853, "bader_charge_e": 2.5}, "Sc": {"coordination": 4.1, "bond_A": 2.049, "bader_charge_e": 1.86}, "B": {"coordination": 2.7, "bond_A": 1.482, "bader_charge_e": 2.23}, "N": {"coordination": 2.5, "bond_A": 1.735, "bader_charge_e": -2.24}}, "mean_stress_in_the_plane_GPa": -16.8}, "gap_eV": {"r²SCAN+rVV10": 1.55, "HSE06": 2.33}}}}, "lowest_free_path_found": {"search": "PET-MAD relaxed 10 paths, towards 1 reversed state. The one that was kept, by its r²SCAN+rVV10 top, began as the route by the layered hexagonal structure, taken by single columns. It has 13 high summits in PET-MAD, of which r²SCAN+rVV10 refined 1.", "barrier_meV_per_formula_unit": {"r²SCAN+rVV10": 48.4, "r²SCAN": 48.2, "HSE06": 50.8}, "PET-MAD": {"deepest_well_on_the_way_under_both_polar_states_meV_per_formula_unit": 29}, "r²SCAN+rVV10": {"barrier_eV_per_cell": 2.32, "barrier_over_the_lowest_uniform_one": 0.18, "columns_at_the_top": {"under a fifth of the way": 0, "on their way": 1, "over four fifths of the way": 23}}, "top": {"r²SCAN+rVV10": {"a_A": 3.186, "c_A": 4.937, "c_over_a": 1.55, "mean_u": 0.5971, "least_and_most_buckling_of_a_column_A": [-0.79, -0.07], "volume_per_cation_site_A3": 21.7, "by_element": {"Al": {"coordination": 3.9, "bond_A": 1.892, "bader_charge_e": 2.49}, "Sc": {"coordination": 4.1, "bond_A": 2.081, "bader_charge_e": 1.87}, "B": {"coordination": 3.1, "bond_A": 1.531, "bader_charge_e": 2.24}, "N": {"coordination": 2.8, "bond_A": 1.788, "bader_charge_e": -2.24}}, "mean_stress_in_the_plane_GPa": -1.5}, "gap_eV": {"r²SCAN+rVV10": 2.54, "HSE06": 3.37}}}, "changes": {"from": "Al0.67Sc0.33N with B on 16.7% of the cation sites, as a (0001) film at 0% biaxial strain", "the barrier to uniform reversal by the layered hexagonal structure, in meV per formula unit": {"r²SCAN+rVV10": 32.6, "r²SCAN": 31.8, "PBEsol": 32.7, "LDA": 33.6, "HSE06": 32.1, "methods_agree_on_the_sign": "yes"}, "the barrier on the lowest free path found, in meV per formula unit": {"r²SCAN+rVV10": -16.9, "r²SCAN": -11.7, "HSE06": -11.9, "methods_agree_on_the_sign": "yes among these, but there is no value in PBEsol and LDA"}, "the polarisation that reverses by the layered hexagonal structure, in μC/cm²": {"r²SCAN+rVV10": 6.1, "r²SCAN": 5.8, "PBEsol": 6.7, "LDA": 7.3, "methods_agree_on_the_sign": "yes"}}, "r²SCAN+rVV10_structure_at_the_top_by_the_layered_hexagonal_structure": {"cell_A": [[9.558, 0.0, 0.0], [0.0, 11.036, 0.0], [0.0, 0.0, 9.327]], "fractional_positions": {"Al": "0.0000 0.0225 0.9584; 0.1658 0.2567 0.9815; 0.9934 0.1670 0.2188; 0.9967 0.0190 0.4880; 0.9992 0.1856 0.7249; 0.1575 0.9252 0.2251; 0.9883 0.4877 0.5119; 0.9717 0.6720 0.7155; 0.1593 0.9178 0.7177; 0.3257 0.1625 0.2165; 0.5099 0.4065 0.2351; 0.4954 0.2437 0.4767; 0.3452 0.4990 0.9801; 0.5094 0.7295 0.9723; 0.5130 0.9188 0.2201; 0.5258 0.7566 0.4794; 0.5204 0.9039 0.7311; 0.8225 0.2666 0.9278; 0.6729 0.1602 0.2383; 0.8338 0.2521 0.5033; 0.6657 0.1581 0.7141; 0.8405 0.9170 0.2551; 0.6860 0.5007 0.4933; 0.8291 0.9180 0.6975", "Sc": "0.1630 0.4183 0.2380; 0.0160 0.4816 0.9308; 0.1540 0.7554 0.9738; 0.1403 0.7478 0.4620; 0.3445 0.9885 0.9705; 0.5019 0.2572 0.9809; 0.3436 0.9981 0.4748; 0.3188 0.1662 0.7326; 0.5189 0.4237 0.7259; 0.3321 0.6714 0.2260; 0.3412 0.4956 0.4752; 0.3310 0.6689 0.7205; 0.6841 0.0010 0.9760; 0.8488 0.4214 0.2154; 0.8305 0.7507 0.9772; 0.6845 0.6649 0.2269", "B": "0.1579 0.2487 0.4788; 0.2025 0.3884 0.6776; 0.0023 0.6802 0.1996; 0.6748 0.0017 0.4795; 0.8182 0.4801 0.7660; 0.6609 0.5028 0.9939; 0.8259 0.6946 0.4764; 0.6785 0.6733 0.7516", "N": "0.9976 0.0082 0.2387; 0.1603 0.2363 0.2048; 0.0221 0.1871 0.4922; 0.1570 0.3891 0.5003; 0.0011 0.0130 0.7092; 0.1546 0.2874 0.7557; 0.9918 0.1884 0.9526; 0.1930 0.4159 0.0090; 0.0151 0.5492 0.2482; 0.1390 0.7574 0.2185; 0.9564 0.6611 0.5137; 0.1530 0.9237 0.4745; 0.9592 0.5018 0.7208; 0.1403 0.7522 0.7230; 0.9968 0.6491 0.9833; 0.1545 0.9342 0.9700; 0.3386 0.9950 0.2296; 0.4971 0.2405 0.2386; 0.3020 0.1879 0.4829; 0.5261 0.4096 0.4918; 0.3422 0.9754 0.7213; 0.5038 0.2440 0.7236; 0.3230 0.1655 0.9684; 0.5225 0.4389 0.9740; 0.3527 0.4926 0.2512; 0.5085 0.7589 0.2385; 0.3450 0.6837 0.4810; 0.5455 0.9244 0.4826; 0.3053 0.4808 0.7134; 0.5384 0.7321 0.7157; 0.3392 0.6614 0.9715; 0.5174 0.8881 0.9707; 0.6760 0.9973 0.2121; 0.8325 0.2434 0.2267; 0.6620 0.1436 0.4781; 0.8354 0.4106 0.4590; 0.6713 0.9991 0.7438; 0.8228 0.2527 0.7108; 0.6768 0.1789 0.9742; 0.7993 0.4365 0.9495; 0.6640 0.4889 0.2145; 0.8703 0.7533 0.2148; 0.6900 0.6674 0.4497; 0.8179 0.9456 0.4820; 0.6946 0.5361 0.7075; 0.8051 0.7514 0.7423; 0.6607 0.6350 0.9708; 0.8619 0.9227 0.9716"}}, "notes_on_the_results": {"doubts": ["In PBEsol and LDA no saddle was found near the free path's top, so it has no value there."]}, "run_times": ["one route's r²SCAN+rVV10 relaxations and elastic bands in our DFT code, with starts and steps from PET-MAD (96 atoms): 1,011 s on 8 vCPUs (Intel Xeon).", "a search for paths with PET-MAD, and its r²SCAN+rVV10 saddles in our DFT code, 2 runs (96 atoms): 4,114 to 9,048 s each on 8 vCPUs (Intel Xeon).", "r²SCAN+rVV10 single points in our DFT code, with a search for lower electronic states and Bader charges (96 atoms): 1,055 s on 8 vCPUs (Intel Xeon).", "the phases, bands and saddle relaxed again in r²SCAN, in our DFT code, with steps from PET-MAD (96 atoms): 852 s on 8 vCPUs (Intel Xeon).", "r²SCAN single points in our DFT code, with a search for lower electronic states (96 atoms): 366 s on 8 vCPUs (Intel Xeon).", "the phases, bands and saddle relaxed again in PBEsol, in our DFT code, with steps from PET-MAD (96 atoms): 547 s on 8 vCPUs (AMD EPYC).", "PBEsol single points in our DFT code, with a search for lower electronic states (96 atoms): 60 s on 8 vCPUs (Intel Xeon).", "the phases, bands and saddle relaxed again in LDA, in our DFT code, with steps from PET-MAD (96 atoms): 935 s on 8 vCPUs (Intel Xeon).", "LDA single points in our DFT code, with a search for lower electronic states (96 atoms): 40 s on 8 vCPUs (AMD EPYC 9755).", "HSE06 single points in our DFT code, with a search for lower electronic states (96 atoms): 690 s on 16 vCPUs (Intel Xeon).", "r²SCAN+rVV10 single points in our DFT code, with a search for lower electronic states and Berry phases (96 atoms): 351 s on 8 vCPUs (AMD EPYC).", "r²SCAN single points in our DFT code, with a search for lower electronic states and Berry phases (96 atoms): 546 s on 8 vCPUs (Intel Xeon).", "PBEsol single points in our DFT code, with a search for lower electronic states and Berry phases (96 atoms): 267 s on 8 vCPUs (Intel Xeon).", "LDA single points in our DFT code, with a search for lower electronic states and Berry phases (96 atoms): 105 s on 8 vCPUs (Intel Xeon)."]}